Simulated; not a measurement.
{"step": "Zr(CH3)2Cp2* → Zr(CH2)(CH3)Cp2* + H*", "abbreviations": {"Cp": "cyclopentadienyl, C5H5"}, "face": "ZrSi₂(021)", "about": "Part of a network of reactions for the thermal atomic layer deposition of ZrSi2 on itself. The slab was cut from the crystal at rev-vdW-DF2's lattice (a = 3.698, b = 14.789, c = 3.674 Å), and is 8.9 Å thick, with its lowest 56% of atoms held and Si outermost. In rev-vdW-DF2 it had the lowest surface energy, by only 2.8%, of 36 endings of 9 low-index faces that aren't polar, each in its smallest cell, at chemical potentials midway between those of the film's equilibria with its two neighbouring solids. In rev-vdW-DF2's tests of this slab with Cl, CO and an adatom, a finer k-mesh than the energies' moved an energy of adsorption by up to 0.02 eV (1.3%), a wider cell (where the site was the same) by 0.03 eV (2.3%), and more held layers by 0.10 eV (7.1%), where the percentages are of those energies' mean size. By rev-vdW-DF2's static energies this ending would take up more Si even at the film's Si-poor limit, so a lone fragment here binds to a face that would probably be partly covered.", "method": "Plane-wave PAW DFT in our DFT code. rev-vdW-DF2 made the structures and vibrations, from starts that learned potentials proposed, and r²SCAN+rVV10, optB88-vdW and RPBE are single points on those structures. optB88-vdW is close kin to rev-vdW-DF2, so their agreement shows little, and RPBE has no dispersion, so it binds large fragments too weakly. A star marks what is adsorbed. Each fragment is alone in its cell on a clean face, where a film that grows is crowded and rough. Energies are electronic, with no zero-point energy unless they say so. The slab is Zr30Si60, with its lowest 50 atoms held, in a cell of 1.53 nm² by 30 Å, with a dipole correction. Its k-mesh is 2×2 shifted for structures and 2×2 shifted for energies, which are extrapolated from a Gaussian smearing of 0.2 eV. Each energy had a search for lower electronic states. rev-vdW-DF2's also tested for a magnet, and the other methods have spin only where it found one. Wavenumbers are with the slab held still, so by the reduced mass the stretch of a bond to one of its atoms is too low, by up to about half where that atom is much the lighter. Reactants and products are each at their lowest found, and apart, from runs that aren't among those timed here. For a metal complex that any cycle doses, a whole silane, H2, O2, O3 and N2O, that is only among the forms in which it lands from the gas. Free molecules and solids were relaxed in rev-vdW-DF2 too, in cells and meshes of their own, and each method has one cutoff for them and the slab. Atoms count as bonded within 1.22 times the sum of their covalent radii plus 0.1 Å, and hollows of different stacking aren't told apart.", "search": "The learned potential PET-MAD began 18 scans and 40 guesses with the bonds half made, and refined the lowest, which it also tried at 24 other places. Another learned potential climbed from 32 copies of the lowest tops. DFT tried 4 of the lowest paths, and a lower one may exist. Moves between sites and conformers are taken to be faster than the step. One calculator jumped between all these structures, which is the likely cause of any warning on its trajectory's energy.", "known_errors": ["Against 15 barriers of small molecules on Ru, Rh, Ir and NiAl, derived from measurements (three are those of functionals that match molecular beams, one of them RPBE), the mean absolute error was 0.41 eV (46% of the mean size) in rev-vdW-DF2, 0.50 (55%) in r²SCAN+rVV10, 0.35 (39%) in optB88-vdW and 0.16 (18%) in RPBE. On average rev-vdW-DF2 put the 7 from the gas 0.56 eV (77%) too low, the 5 splittings on the surface 0.29 eV (31%) too low and the 3 recombinations 0.28 eV (22%) too high. In rev-vdW-DF2, 29 differences between them of over 0.2 eV (0.87 on average) were 58% off, and 86% had the right sign. So rev-vdW-DF2 missed our pass mark (0.2 eV and 25%, with differences under 50% off and 85% right in sign). RPBE met it. Trends between faces are barely tested. No measured case had a halogen, a precursor or a large ligand, or was on Mo or a silicide.", "In all 26 whole reactions that were checked against tabulated enthalpies (of metal halides, carbonyls and RuO₄), all four methods put the way from the gaseous precursor to the film too far uphill, by a mean 1.6 to 1.9 eV a molecule (47% to 57% of the mean size). Their spread doesn't show this error, and how it's shared among the steps is unknown.", "A random 162 steps were searched again on PET-MAD alone, about three times as hard and from another seed. In rev-vdW-DF2 its top was over 0.1 eV lower (about 14% of a typical barrier) in 24, and that much higher in 11. Only 10 of the lower ones were converged saddles that lead to the products, and those were at most 0.5 eV lower.", "As a test of the program alone, VASP made r²SCAN+rVV10 single points on the same structures for 1099 steps of smaller fragments without spin. Its barriers differed from our DFT code's by a mean 0.004 eV (0.6% of their mean size), and by at most 0.03."], "outcome": "The top is a saddle that was converged on DFT's forces, with a negative curvature along its mode. DFT relaxations from its two sides gave the structures before and after it. Those could stop at 0.05 eV/Å, so either may be a shelf and no true minimum.", "top_above_the_reactants_eV": {"rev-vdW-DF2": 0.59, "r²SCAN+rVV10": 0.69, "optB88-vdW": 0.63, "RPBE": 0.89, "range": "0.30 eV, 43% of their mean size (0.10 eV without RPBE)"}, "top_above_the_free_molecule_eV": {"rev-vdW-DF2": -0.64, "r²SCAN+rVV10": -0.73, "optB88-vdW": -0.65, "RPBE": 0.97, "range": "1.70 eV, 227% of their mean size (0.09 eV without RPBE)", "signs": "differ, but only by RPBE's"}, "reaction_energy_eV": {"rev-vdW-DF2": -0.9, "r²SCAN+rVV10": -0.93, "optB88-vdW": -0.93, "RPBE": -0.64, "range": "0.29 eV, 34% of their mean size (0.03 eV without RPBE)", "signs": "agree"}, "rates": {"about": "By transition-state theory, at kT/h over the highest in free energy of the top and the two sides, with no tunnelling, diffusion or count of equivalent paths. Where two fragments meet, a constant is per site, and is to be multiplied by both coverages. The adsorbate's atoms vibrate harmonically on a rigid slab, with imaginary modes and those under 50 cm⁻¹ raised to that, which understates the entropy of what is loosely bound.", "°C": [200, 300, 400], "forward": {"rev-vdW-DF2_zero_point_change_to_the_top_eV": -0.12, "rev-vdW-DF2_prefactor_over_the_top_at_300_°C_per_s": "1.7e+12", "log10_rate_constant_per_s": {"rev-vdW-DF2": [7.2, 8.1, 8.7], "r²SCAN+rVV10": [6.2, 7.3, 8.0], "optB88-vdW": [6.8, 7.8, 8.5], "RPBE": [4.0, 5.4, 6.5], "range": [3.2, 2.7, 2.2], "range_without_RPBE": [1.0, 0.8, 0.7]}}, "backward": {"rev-vdW-DF2_zero_point_change_to_the_top_eV": 0.01, "rev-vdW-DF2_prefactor_over_the_top_at_300_°C_per_s": "2.3e+12", "log10_rate_constant_per_s": {"rev-vdW-DF2": [-3.6, -0.8, 1.2], "r²SCAN+rVV10": [-4.9, -1.9, 0.2], "optB88-vdW": [-4.3, -1.4, 0.7], "RPBE": [-4.0, -1.2, 0.8], "range": [1.3, 1.1, 1.0], "range_without_RPBE": [1.3, 1.1, 1.0]}}, "from_the_gas": {"about": "Of an ideal gas that is trapped at every collision, and then either leaves or takes this step, on 15 sites a nm².", "collisions_per_site_and_s_at_10_Pa": [5100.0, 4600.0, 4300.0], "log10_chance_per_collision": {"rev-vdW-DF2": [0.0, -0.4, -1.1], "r²SCAN+rVV10": [0.0, -0.1, -0.6], "optB88-vdW": [0.0, -0.4, -1.0], "RPBE": [-16.2, -14.4, -13.1], "range": [16.2, 14.3, 12.5], "range_without_RPBE": [0.0, 0.3, 0.5]}}}, "in_rev-vdW-DF2": {"apart": {"Zr(CH3)2Cp2*": "C to 1 Si and 1 Zr; H to 1 Zr", "Zr(CH2)(CH3)Cp2*": "C to 1 Si and 1 Zr", "H*": "H to 1 Si and 1 Zr"}, "along_the_path": {"before": {"eV_against_the_top_on_the_structures_mesh": -0.45, "parting_C6–H9_Å": 1.13, "bonded": "C to 1 Si and 1 Zr; H to 1 Zr"}, "top": {"eV_against_the_top_on_the_structures_mesh": 0.0, "parting_C6–H9_Å": 1.54, "bonded": "C to 1 Si and 1 Zr; H to 1 Zr"}, "after": {"eV_against_the_top_on_the_structures_mesh": -0.94, "parting_C6–H9_Å": 2.88, "bonded": "C to 1 Si and 1 Zr; H to 1 Si and 1 Zr"}}, "at_the_top": {"bonds_to_the_slab_Å": {"C6–Si(s)": [1.94], "C6–Zr(s)": [2.46], "H9–Zr(s)": [1.99]}, "own_bonds_Å": {"Zr1–C2": 2.3, "Zr1–C6": 2.53, "Zr1–H7": 2.36, "Zr1–H8": 2.35, "Zr1–C10": 2.53, "Zr1–C12": 2.5, "C10–C12": 1.42, "Zr1–C14": 2.49, "C12–C14": 1.43, "Zr1–C16": 2.54, "C14–C16": 1.42, "Zr1–C18": 2.55, "C10–C18": 1.42, "C16–C18": 1.42, "Zr1–C20": 2.52, "Zr1–C22": 2.52, "C20–C22": 1.43, "Zr1–C24": 2.53, "C22–C24": 1.42, "Zr1–C26": 2.5, "C24–C26": 1.42, "Zr1–C28": 2.51, "C20–C28": 1.41, "C26–C28": 1.42}, "bader_charge_e": -0.57, "bader_charges_e": {"Zr1": 1.94, "C2": -0.41, "C6": -1.05, "C10": -0.12, "C12": -0.15, "C14": -0.16, "C16": -0.15, "C18": -0.14, "C20": -0.16, "C22": -0.17, "C24": -0.11, "C26": -0.16, "C28": -0.14}, "work_function_eV": {"clean": 4.93, "with_it": 3.73}, "d_band_centre_of_the_bonded_atoms_when_clean_eV": 1.31, "largest_move_of_a_slab_atom_Å": 0.07, "wavenumbers_cm-1": "1143i 32 38 47 63 66 72 82 102 160 180 231 244 258 269 283 289 306 324 340 393 437 525 532 571 591 595 601 604 653 694 773 800 801 809 812 821 829 830 832 834 883 895 900 902 915 992 999 1006 1010 1034 1044 1054 1057 1061 1125 1127 1142 1238 1243 1266 1356 1361 1363 1367 1402 1407 1420 1423 1427 1429 1470 2825 2912 2934 2985 2996 3095 3097 3104 3118 3127 3131 3141 3146 3157 3161", "structure_Å": "Zr1 0.00 0.00 3.11; C2 1.82 1.13 3.94; H3 2.75 0.61 3.66; H4 1.82 1.24 5.04; H5 1.87 2.15 3.52; C6 1.04 0.69 0.91; H7 1.68 -0.04 1.45; H8 0.68 1.56 1.48; H9 2.45 1.25 0.58; C10 1.22 -1.67 4.56; H11 1.90 -1.30 5.32; C12 -0.17 -1.90 4.71; H13 -0.74 -1.76 5.63; C14 -0.68 -2.37 3.47; H15 -1.71 -2.65 3.25; C16 0.40 -2.44 2.56; H17 0.35 -2.80 1.54; C18 1.58 -2.00 3.22; H19 2.57 -1.94 2.77; C20 -2.31 0.95 2.81; H21 -2.91 0.65 1.94; C22 -1.43 2.07 2.86; H23 -1.25 2.77 2.05; C24 -0.88 2.12 4.17; H25 -0.18 2.87 4.53; C26 -1.39 1.03 4.91; H27 -1.16 0.80 5.94; C28 -2.29 0.31 4.07; H29 -2.87 -0.57 4.34; Zr(s) 1.69 1.91 -1.14; Si(s) -0.09 -0.15 -0.43"}}, "notes": ["Zr(CH3)2Cp2* is taken as it lands from the gas, with no full bond from its Zr to the slab. A form with one may be much lower, and may be the one in which it lands on another face.", "Whatever has over nine atoms other than H is in a wider cell than the rest. Each energy is taken against its own cell's clean slab."], "run_times": ["a search for a fragment's poses with the learned potential PET-MAD (119 atoms): 1,469 s on 16 vCPUs (Intel Xeon).", "a search for a step's saddles with the learned potential PET-MAD (119 atoms): 1,410 s on 16 vCPUs (AMD EPYC).", "rev-vdW-DF2 search for a saddle and its ends in our DFT code, with the learned potential PET-MAD choosing the steps, 2 runs (119 atoms): 1,072 to 2,803 s each on 16 vCPUs (Intel Xeon).", "rev-vdW-DF2 relaxation of a slab in our DFT code (90 atoms): 52 s on 16 vCPUs (AMD EPYC).", "rev-vdW-DF2 single point on a slab in our DFT code, with a search for lower electronic states, 3 runs (90 to 119 atoms): 37 to 366 s each on 16 vCPUs (AMD EPYC, Intel Xeon).", "r²SCAN+rVV10 single point on a slab in our DFT code, with a search for lower electronic states, 2 runs (90 to 119 atoms): 193 to 361 s each on 16 vCPUs (Intel Xeon).", "optB88-vdW single point on a slab in our DFT code, with a search for lower electronic states, 2 runs (90 to 119 atoms): 37 to 54 s each on 16 vCPUs (AMD EPYC, Intel Xeon).", "RPBE single point on a slab in our DFT code, with a search for lower electronic states, 2 runs (90 to 119 atoms): 38 to 56 s each on 16 vCPUs (AMD EPYC, Intel Xeon).", "searches for saddles and their ends with a learned potential, and not DFT (119 atoms): 31 s on one shared H100.", "rev-vdW-DF2 force constants of an adsorbate by finite differences in our DFT code, 5 runs (119 atoms): 720 to 1,481 s each on 16 vCPUs (AMD EPYC, Intel Xeon)."]}